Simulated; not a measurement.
{"formula": "ScMnZn4", "space_group": "F-43m", "property": "Bader charges", "method": {"name": "r²SCAN, with Bader's analysis of the density", "program": "our DFT code", "known_error": "In our tests on over 100 crystals, our DFT code's and VASP's mean charges of an element differed by 0.01 e in the median, and by about 0.3 e at most, in perchlorates, where our DFT code's match a calculation with all the electrons."}, "notes": ["A Bader charge is not an oxidation state: in a salt it's usually smaller, and in an alloy it also counts how the atoms share the space.", "Our own script averages the atoms' charges, and gives any maximum of the density on a bond between two like atoms of a non-metal or metalloid to those atoms.", "Electrons between the atoms, as in an electride, count as an atom's unless the density has a maximum there.", "The remaining notes are on the crystal's structure and ground state.", "r²SCAN can give a metal moments that are too large, or that the real one lacks, and can choose the wrong order."], "caution": "The crystal's structure or ground state is in some doubt; see the notes after the results.", "structure": {"cell": {"a": 7.168}, "sites": [["Sc", "4a", 0, 0, 0], ["Mn", "4c", 0.25, 0.25, 0.25], ["Zn", "16e", 0.6249, 0.6249, 0.6249]], "relaxed_in": "r²SCAN", "starting_structure": "a calculated one from the Alexandria database"}, "values": {"mean_charges_e": {"Sc": 1.5, "Mn": 0.3, "Zn": -0.45}, "mean_basin_volumes_Å3": {"Sc": 11.7, "Mn": 16.1, "Zn": 16.1}}, "ground_state": {"method": "r²SCAN", "program": "our DFT code", "energy_above_hull_meV_per_atom": 24, "magnetic_order": "antiferromagnetic"}, "notes_on_the_results": {"notes": ["The remaining notes are on the crystal's structure and ground state.", "In its magnetic order, a distortion strains the crystal by up to 0.5% and shifts atoms by up to 0.03 Å, which is averaged out in the structure that is given."]}, "run_times": {"this_property": ["Our DFT code, r²SCAN single point with Bader charges (12 atoms, 500 k-points, spin-polarised): 26 s on 16 vCPUs (AMD EPYC)."]}}